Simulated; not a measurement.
{"formula": "ZnGeP2", "space_group": "I-42d", "property": "how the gap and the moments change with volume and pressure", "method": {"name": "a calculation under pressure, starting from the crystal as relaxed in PBE+D3", "program": "our DFT code", "run_in": "PBE+D3", "as_run": ["Our DFT code calculated the response to pressure, in PBE+D3."], "in_general": "The crystal is held at 2% less and more volume, or 1% if its gap is narrow, with its shape and atoms relaxed, in the ground state's own method and magnetic order. The gap is that method's own, and not a hybrid's. No slope counts where the two sides differ widely, as when another band edge or spin state takes over. Our DFT code or VASP gives each cell's forces, stress, moments and levels. Our DFT code relaxes the atoms, and our own scripts do so for VASP, whose stress they correct for its cutoff. They also choose the cells and take differences."}, "notes": ["These calculations were built for searches that have targets. A number that is said to meet or count for no target, or not to be judged, is one that we don't rely on."], "caution": "Some of these results are doubtful; see the notes after them.", "structure": {"cell": {"a": 5.431, "c": 10.711}, "sites": [["Zn", "4a", 0, 0, 0], ["Ge", "4b", 0, 0, 0.5], ["P", "8d", 0.2525, 0.25, 0.125]], "relaxed_in": "PBE+D3", "starting_structure": "a measured one from the Crystallography Open Database"}, "values": {"gap's_slope_with_the_logarithm_of_the_volume_in_eV": null, "gap's_slope_with_pressure_in_meV_per_GPa": null, "least_direct_gap's_slope_with_the_logarithm_of_the_volume_in_eV": null, "growth_of_the_moments_for_1%_more_volume_in_%": null, "bulk_modulus_under_hydrostatic_pressure_in_GPa": 82}, "notes_on_the_results": {"notes": ["Our DFT code calculated the response to pressure, in PBE+D3.", "Under pressure: with 2% less and more volume (steps of 0.02 in ln V), and the shape and atoms relaxed, the pressure changes by +1.72 and −1.57 GPa, which is a bulk modulus of 82.5 GPa. Each 1% of volume changes a by 0.34% and c by 0.32%.", "The PBE+D3 gap changes by −29 meV when squeezed and by +4 meV when stretched. Those make no single slope, as the bottom of the conduction bands moves to another k-point when stretched. The squeezed side alone gives a dE/d ln V of 1.43 eV and the stretched side 0.22, and neither counts for a target.", "The least direct gap changes by −44 meV when squeezed and by −77 meV when stretched. Those make no single slope. The squeezed side alone gives a dE/d ln V of 2.20 eV and the stretched side −3.85, and neither counts for a target."]}, "run_times": {"this_calculation": ["Our DFT code, PBE+D3 relaxation in a fixed cell, 5 runs (8 atoms, 245 k-points): from 8 s (1 step) to 19 s (3 steps) on 4 vCPUs (Intel Xeon), summing to 64 s.", "Our DFT code, PBE+D3 single point with band energies, 3 runs (8 atoms, 75 k-points, bands at 42 k-points): 10 s each on 4 vCPUs (Intel Xeon), summing to 30 s.", "Together these used 6.3 vCPU-minutes."]}}